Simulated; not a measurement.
{"series": "the O vacancy in a stack of amorphous HfO₂ on amorphous In₃GaZn₂O₈, by its depth at interface 1, amorphous In₃GaZn₂O₈ under amorphous HfO₂", "what_changes": "its depth, and with it the local bonds and strain, and the potential of any built-in field, which in a glass is an accident of this small cell", "about": "These values are gathered from the members' own records, and the series may have further members that aren't given here. A pair of members is compared in the methods that have both. The methods disagree on it if two put it in opposite orders, each by more than any stated margin, and it's otherwise too close to tell if one is within that margin. Signs are counted likewise. A percentage is null where the mean size is within the margin. Agreement between methods doesn't show that they're right.", "quantities": [{"quantity": "the level +2/+1, in eV over the valence edge of amorphous In₃GaZn₂O₈", "methods_and_checks": ["Plane-wave PAW DFT, with waves that fade out about a cutoff of 510 eV and end at 561, the one k-point (¼, ¼, ¼) and 0.01 eV of Gaussian smearing. The meta-GGA r²SCAN and the screened hybrid HSE06 each relaxed all the atoms, at a fixed lattice. Each cell is a periodic stack of 200 to 350 atoms or so, and a charge's images are corrected for in a model of layered dielectrics. Each charge has the lowest form that a search found near that site with the charge kept at the defect. Where a level lies outside the stack's gap, one of its charges is only metastable, and may lie several eV over a form that gives its carrier to the bands. A layer's band edges are calculated apart, in the same functional on a k-mesh, and lined up by the potential at its inner atoms. They are the bulk material's, and lack a thin layer's confinement, though a monolayer's are those of the lone sheet. A crystal's have r²SCAN's shift from spin–orbit coupling, which nothing else has, and a glass's lie in the tails of its bands. Against 10 measured levels of dangling bonds at Si and SiC under SiO₂, HSE06 was 0.58 eV off on average (28% of the gap). That failed our check, as it did no better between like cases than predicting no change. On Si its +1/0 levels were on average 0.31 eV too low (28%), and its 0/−1 levels 0.13 eV too high (12%). On SiC those of a C adatom over a second-layer C, which may not be the measured centre, were 2.01 eV too high (62%). Against 46 measured levels of main-group defects in bulk crystals, placed in the middle of such stacks' channels, HSE06 gave a value for 43, and was 0.13 eV off on average (7% of the gap). That missed our marks, but beat predicting no change between like cases. Against 24 measured levels of transition metals placed likewise, HSE06 was 0.18 eV off on average (13% of the gap). That passed our check. Against 9 measured levels in insulators, which are less surely assigned, HSE06 gave a value for 7, and was 0.54 eV off on average (8% of the insulator's calculated gap), mostly too low. That missed our marks, but beat predicting no change between like cases. Against 36 measured valence offsets at insulators, HSE06 was 0.73 eV off on average (36% of their size), mostly too low. That missed our marks, but beat predicting no change between like cases. HSE06's isotropic hyperfine couplings were a median of 22% from 9 measured ones. That missed our marks, but beat predicting no change between like cases. No vacancy was annealed. An ionic glass can close up around an ionised one, so charge +2 may reach lower forms, which would raise its levels. In two bulk cells of amorphous IGZO, anneals gained 0.5 to 0.9 eV, though much of that may have been the glass's own ageing."], "members": [{"member": "6.4 Å into the amorphous In₃GaZn₂O₈ from interface 1, amorphous In₃GaZn₂O₈ under amorphous HfO₂ (at O65, which was bonded to two In, one Ga and one Zn)", "note": "In HSE06 these two charges are never the lowest together. In a cell of twice the area, charge +1 relaxed to other bonds, which is part of its change there.", "HSE06": 3.74, "HISS": 4.61, "TASK": 2.71, "r²SCAN": 2.63}, {"member": "2.5 Å into the amorphous In₃GaZn₂O₈ from interface 1, amorphous In₃GaZn₂O₈ under amorphous HfO₂ (at O114, which was bonded to three In and one Zn)", "note": "In HSE06 these two charges are never the lowest together.", "HSE06": 2.42, "HISS": 2.96, "TASK": 1.71, "r²SCAN": 1.53}, {"member": "1.7 Å into the amorphous In₃GaZn₂O₈ from interface 1, amorphous In₃GaZn₂O₈ under amorphous HfO₂ (at O191, which was bonded to two In, one Ga and one Zn)", "note": "In HSE06 these two charges are never the lowest together. In r²SCAN charge +2 lies 0.40 eV lower, by its relaxation alone, once the defect has moved to a site nearby, which isn't counted here.", "HSE06": 2.24, "HISS": 2.79, "TASK": 1.51, "r²SCAN": 1.27}, {"member": "0.5 Å into the amorphous In₃GaZn₂O₈ from interface 1, amorphous In₃GaZn₂O₈ under amorphous HfO₂ (at O257, which was bonded to one Ga, one Hf and one Zn)", "note": "In HSE06 these two charges are never the lowest together.", "HSE06": 2.39, "HISS": 2.98, "TASK": 1.62, "r²SCAN": 1.43}, {"member": "0.4 Å into the amorphous HfO₂ from interface 1, amorphous In₃GaZn₂O₈ under amorphous HfO₂ (at O182, which was bonded to two Hf, one In and one Zn)", "note": "In HSE06 these two charges are never the lowest together. In HSE06 these atoms have left their sites in the clean stack, by up to 1.6 Å: in charge +2, Hf143. The energies and levels of such a charge include that rearrangement. A cell of twice the area moves HSE06's energy of charge +2 by +0.40 eV, so the values aren't converged to better than that.", "HSE06": 2.5, "HISS": 3.07, "TASK": 1.56, "r²SCAN": 1.55}, {"member": "3.4 Å into the amorphous HfO₂ from interface 1, amorphous In₃GaZn₂O₈ under amorphous HfO₂ (at O255, which was bonded to three Hf)", "note": "In HSE06 these two charges are never the lowest together. In HSE06's charge +2 every held start rebonded, so that the defect left the site at which it was made, or spread into the glass. A level to a charge that stayed includes that rearrangement, which needn't be undone when the carrier returns. In a cell of twice the area, charge +1 relaxed to other bonds, which is part of its change there. In HSE06's charge +2 the atoms that have moved or rebonded reach nearly or right across the cell, so that form may need its own periodic images. ", "HSE06": 3.81, "HISS": 4.47, "TASK": 3.15}, {"member": "4.4 Å into the amorphous HfO₂ from interface 1, amorphous In₃GaZn₂O₈ under amorphous HfO₂ (at O187, which was bonded to three Hf)", "note": "In HSE06 these two charges are never the lowest together. In HSE06's charge +2 every held start rebonded, so that the defect left the site at which it was made, or spread into the glass. A level to a charge that stayed includes that rearrangement, which needn't be undone when the carrier returns. A cell of twice the area moves HSE06's energy of charge +2 by +0.29 eV, so the values aren't converged to better than that.", "HSE06": 5.35, "HISS": 6.01, "TASK": 4.89}], "agreement": {"margin": 0.05, "HISS against HSE06": {"on_each_member's_sign": {"agree": 7, "disagree": 0}, "on_each_pair's_order": {"agree": 19, "disagree": 1, "too_close_to_tell": 1}, "mean_difference": 0.634, "mean_absolute_difference_as_percent_of_the_mean_size": 19.8, "mean_absolute_difference_in_changes_between_members_as_percent_of_their_mean_size": 9.6}, "TASK against HSE06": {"on_each_member's_sign": {"agree": 7, "disagree": 0}, "on_each_pair's_order": {"agree": 17, "disagree": 2, "too_close_to_tell": 2}, "mean_difference": -0.757, "mean_absolute_difference_as_percent_of_the_mean_size": 23.6, "mean_absolute_difference_in_changes_between_members_as_percent_of_their_mean_size": 17.3}, "r²SCAN against HSE06": {"on_each_member's_sign": {"agree": 5, "disagree": 0}, "on_each_pair's_order": {"agree": 8, "disagree": 0, "too_close_to_tell": 2}, "mean_difference": -0.976, "mean_absolute_difference_as_percent_of_the_mean_size": 36.7, "mean_absolute_difference_in_changes_between_members_as_percent_of_their_mean_size": 14.8}}}, {"quantity": "the level +2/0, in eV over the valence edge of amorphous In₃GaZn₂O₈", "methods_and_checks": ["Plane-wave PAW DFT, with waves that fade out about a cutoff of 510 eV and end at 561, the one k-point (¼, ¼, ¼) and 0.01 eV of Gaussian smearing. The meta-GGA r²SCAN and the screened hybrid HSE06 each relaxed all the atoms, at a fixed lattice. Each cell is a periodic stack of 200 to 350 atoms or so, and a charge's images are corrected for in a model of layered dielectrics. Each charge has the lowest form that a search found near that site with the charge kept at the defect. Where a level lies outside the stack's gap, one of its charges is only metastable, and may lie several eV over a form that gives its carrier to the bands. A layer's band edges are calculated apart, in the same functional on a k-mesh, and lined up by the potential at its inner atoms. They are the bulk material's, and lack a thin layer's confinement, though a monolayer's are those of the lone sheet. A crystal's have r²SCAN's shift from spin–orbit coupling, which nothing else has, and a glass's lie in the tails of its bands. Against 10 measured levels of dangling bonds at Si and SiC under SiO₂, HSE06 was 0.58 eV off on average (28% of the gap). That failed our check, as it did no better between like cases than predicting no change. On Si its +1/0 levels were on average 0.31 eV too low (28%), and its 0/−1 levels 0.13 eV too high (12%). On SiC those of a C adatom over a second-layer C, which may not be the measured centre, were 2.01 eV too high (62%). Against 46 measured levels of main-group defects in bulk crystals, placed in the middle of such stacks' channels, HSE06 gave a value for 43, and was 0.13 eV off on average (7% of the gap). That missed our marks, but beat predicting no change between like cases. Against 24 measured levels of transition metals placed likewise, HSE06 was 0.18 eV off on average (13% of the gap). That passed our check. Against 9 measured levels in insulators, which are less surely assigned, HSE06 gave a value for 7, and was 0.54 eV off on average (8% of the insulator's calculated gap), mostly too low. That missed our marks, but beat predicting no change between like cases. Against 36 measured valence offsets at insulators, HSE06 was 0.73 eV off on average (36% of their size), mostly too low. That missed our marks, but beat predicting no change between like cases. HSE06's isotropic hyperfine couplings were a median of 22% from 9 measured ones. That missed our marks, but beat predicting no change between like cases. No vacancy was annealed. An ionic glass can close up around an ionised one, so charge +2 may reach lower forms, which would raise its levels. In two bulk cells of amorphous IGZO, anneals gained 0.5 to 0.9 eV, though much of that may have been the glass's own ageing."], "members": [{"member": "6.4 Å into the amorphous In₃GaZn₂O₈ from interface 1, amorphous In₃GaZn₂O₈ under amorphous HfO₂ (at O65, which was bonded to two In, one Ga and one Zn)", "note": "In a cell of twice the area, charge +1 relaxed to other bonds, which is part of its change there.", "HSE06": 2.84, "HISS": 3.53, "TASK": 1.86, "r²SCAN": 1.85}, {"member": "5.0 Å into the amorphous In₃GaZn₂O₈ from interface 1, amorphous In₃GaZn₂O₈ under amorphous HfO₂ (at O112, which was bonded to three Ga and one Zn)", "note": "In HSE06's charge +2 every held start rebonded, so that the defect left the site at which it was made, or spread into the glass. A level to a charge that stayed includes that rearrangement, which needn't be undone when the carrier returns.", "HSE06": 3.08, "HISS": 3.76, "TASK": 2.36, "r²SCAN": 2.14}, {"member": "4.0 Å into the amorphous In₃GaZn₂O₈ from interface 1, amorphous In₃GaZn₂O₈ under amorphous HfO₂ (at O249, which was bonded to three In and one Zn)", "note": "In HSE06's charge +2 and 0 every held start rebonded, so that the defect left the site at which it was made, or spread into the glass. In charge +2 the atoms ended in different forms in HSE06 and r²SCAN, so part of their difference is one of structure. A cell of twice the area moves HSE06's energy of charge 0 by +0.16 eV, so the values aren't converged to better than that.", "HSE06": 2.5, "HISS": 3.13, "TASK": 1.74, "r²SCAN": 1.57}, {"member": "2.5 Å into the amorphous In₃GaZn₂O₈ from interface 1, amorphous In₃GaZn₂O₈ under amorphous HfO₂ (at O114, which was bonded to three In and one Zn)", "HSE06": 2.28, "HISS": 2.83, "TASK": 1.56, "r²SCAN": 1.41}, {"member": "1.7 Å into the amorphous In₃GaZn₂O₈ from interface 1, amorphous In₃GaZn₂O₈ under amorphous HfO₂ (at O191, which was bonded to two In, one Ga and one Zn)", "note": "In r²SCAN charge +2 lies 0.40 eV lower, by its relaxation alone, once the defect has moved to a site nearby, which isn't counted here.", "HSE06": 1.84, "HISS": 2.38, "TASK": 1.06, "r²SCAN": 0.93}, {"member": "0.5 Å into the amorphous In₃GaZn₂O₈ from interface 1, amorphous In₃GaZn₂O₈ under amorphous HfO₂ (at O257, which was bonded to one Ga, one Hf and one Zn)", "HSE06": 1.77, "HISS": 2.32, "TASK": 0.96, "r²SCAN": 0.87}, {"member": "0.4 Å into the amorphous HfO₂ from interface 1, amorphous In₃GaZn₂O₈ under amorphous HfO₂ (at O182, which was bonded to two Hf, one In and one Zn)", "note": "In HSE06 these atoms have left their sites in the clean stack, by up to 1.6 Å: in charge +2, Hf143. The energies and levels of such a charge include that rearrangement. A cell of twice the area moves HSE06's energy of charge +2 by +0.40 eV, so the values aren't converged to better than that.", "HSE06": 2.09, "HISS": 2.63, "TASK": 1.3, "r²SCAN": 1.22}, {"member": "1.1 Å into the amorphous HfO₂ from interface 1, amorphous In₃GaZn₂O₈ under amorphous HfO₂ (at O109, which was bonded to two Hf and one Zn)", "HSE06": 3.01, "HISS": 3.64, "TASK": 2.13, "r²SCAN": 2.01}, {"member": "3.4 Å into the amorphous HfO₂ from interface 1, amorphous In₃GaZn₂O₈ under amorphous HfO₂ (at O255, which was bonded to three Hf)", "note": "In HSE06's charge +2 every held start rebonded, so that the defect left the site at which it was made, or spread into the glass. A level to a charge that stayed includes that rearrangement, which needn't be undone when the carrier returns. In a cell of twice the area, charge +1 relaxed to other bonds, which is part of its change there. In HSE06's charge +2 the atoms that have moved or rebonded reach nearly or right across the cell, so that form may need its own periodic images. ", "HSE06": 3.5, "HISS": 4.1, "TASK": 2.94}, {"member": "4.4 Å into the amorphous HfO₂ from interface 1, amorphous In₃GaZn₂O₈ under amorphous HfO₂ (at O187, which was bonded to three Hf)", "note": "In HSE06's charge +2 every held start rebonded, so that the defect left the site at which it was made, or spread into the glass. A level to a charge that stayed includes that rearrangement, which needn't be undone when the carrier returns. A cell of twice the area moves HSE06's energy of charge +2 by +0.29 eV, so the values aren't converged to better than that.", "HSE06": 4.22, "HISS": 4.82, "TASK": 3.69}], "agreement": {"margin": 0.05, "HISS against HSE06": {"on_each_member's_sign": {"agree": 10, "disagree": 0}, "on_each_pair's_order": {"agree": 45, "disagree": 0}, "mean_difference": 0.601, "mean_absolute_difference_as_percent_of_the_mean_size": 22.2, "mean_absolute_difference_in_changes_between_members_as_percent_of_their_mean_size": 7.2}, "TASK against HSE06": {"on_each_member's_sign": {"agree": 10, "disagree": 0}, "on_each_pair's_order": {"agree": 45, "disagree": 0}, "mean_difference": -0.753, "mean_absolute_difference_as_percent_of_the_mean_size": 27.8, "mean_absolute_difference_in_changes_between_members_as_percent_of_their_mean_size": 16.9}, "r²SCAN against HSE06": {"on_each_member's_sign": {"agree": 8, "disagree": 0}, "on_each_pair's_order": {"agree": 28, "disagree": 0}, "mean_difference": -0.926, "mean_absolute_difference_as_percent_of_the_mean_size": 38.2, "mean_absolute_difference_in_changes_between_members_as_percent_of_their_mean_size": 9.4}}}, {"quantity": "the level +1/0, in eV over the valence edge of amorphous In₃GaZn₂O₈", "methods_and_checks": ["Plane-wave PAW DFT, with waves that fade out about a cutoff of 510 eV and end at 561, the one k-point (¼, ¼, ¼) and 0.01 eV of Gaussian smearing. The meta-GGA r²SCAN and the screened hybrid HSE06 each relaxed all the atoms, at a fixed lattice. Each cell is a periodic stack of 200 to 350 atoms or so, and a charge's images are corrected for in a model of layered dielectrics. Each charge has the lowest form that a search found near that site with the charge kept at the defect. Where a level lies outside the stack's gap, one of its charges is only metastable, and may lie several eV over a form that gives its carrier to the bands. A layer's band edges are calculated apart, in the same functional on a k-mesh, and lined up by the potential at its inner atoms. They are the bulk material's, and lack a thin layer's confinement, though a monolayer's are those of the lone sheet. A crystal's have r²SCAN's shift from spin–orbit coupling, which nothing else has, and a glass's lie in the tails of its bands. Against 10 measured levels of dangling bonds at Si and SiC under SiO₂, HSE06 was 0.58 eV off on average (28% of the gap). That failed our check, as it did no better between like cases than predicting no change. On Si its +1/0 levels were on average 0.31 eV too low (28%), and its 0/−1 levels 0.13 eV too high (12%). On SiC those of a C adatom over a second-layer C, which may not be the measured centre, were 2.01 eV too high (62%). Against 46 measured levels of main-group defects in bulk crystals, placed in the middle of such stacks' channels, HSE06 gave a value for 43, and was 0.13 eV off on average (7% of the gap). That missed our marks, but beat predicting no change between like cases. Against 24 measured levels of transition metals placed likewise, HSE06 was 0.18 eV off on average (13% of the gap). That passed our check. Against 9 measured levels in insulators, which are less surely assigned, HSE06 gave a value for 7, and was 0.54 eV off on average (8% of the insulator's calculated gap), mostly too low. That missed our marks, but beat predicting no change between like cases. Against 36 measured valence offsets at insulators, HSE06 was 0.73 eV off on average (36% of their size), mostly too low. That missed our marks, but beat predicting no change between like cases. HSE06's isotropic hyperfine couplings were a median of 22% from 9 measured ones. That missed our marks, but beat predicting no change between like cases. No vacancy was annealed. An ionic glass can close up around an ionised one, so charge +2 may reach lower forms, which would raise its levels. In two bulk cells of amorphous IGZO, anneals gained 0.5 to 0.9 eV, though much of that may have been the glass's own ageing."], "members": [{"member": "6.4 Å into the amorphous In₃GaZn₂O₈ from interface 1, amorphous In₃GaZn₂O₈ under amorphous HfO₂ (at O65, which was bonded to two In, one Ga and one Zn)", "note": "In HSE06 these two charges are never the lowest together. In a cell of twice the area, charge +1 relaxed to other bonds, which is part of its change there.", "HSE06": 1.93, "HISS": 2.44, "TASK": 1.0, "r²SCAN": 1.08}, {"member": "2.5 Å into the amorphous In₃GaZn₂O₈ from interface 1, amorphous In₃GaZn₂O₈ under amorphous HfO₂ (at O114, which was bonded to three In and one Zn)", "note": "In HSE06 these two charges are never the lowest together.", "HSE06": 2.13, "HISS": 2.69, "TASK": 1.41, "r²SCAN": 1.3}, {"member": "1.7 Å into the amorphous In₃GaZn₂O₈ from interface 1, amorphous In₃GaZn₂O₈ under amorphous HfO₂ (at O191, which was bonded to two In, one Ga and one Zn)", "note": "In HSE06 these two charges are never the lowest together. In r²SCAN charge +2 lies 0.40 eV lower, by its relaxation alone, once the defect has moved to a site nearby, which isn't counted here.", "HSE06": 1.43, "HISS": 1.97, "TASK": 0.6, "r²SCAN": 0.59}, {"member": "0.5 Å into the amorphous In₃GaZn₂O₈ from interface 1, amorphous In₃GaZn₂O₈ under amorphous HfO₂ (at O257, which was bonded to one Ga, one Hf and one Zn)", "note": "In HSE06 these two charges are never the lowest together.", "HSE06": 1.15, "HISS": 1.67, "TASK": 0.29, "r²SCAN": 0.31}, {"member": "0.4 Å into the amorphous HfO₂ from interface 1, amorphous In₃GaZn₂O₈ under amorphous HfO₂ (at O182, which was bonded to two Hf, one In and one Zn)", "note": "In HSE06 these two charges are never the lowest together. In HSE06 these atoms have left their sites in the clean stack, by up to 1.6 Å: in charge +2, Hf143. The energies and levels of such a charge include that rearrangement. A cell of twice the area moves HSE06's energy of charge +2 by +0.40 eV, so the values aren't converged to better than that.", "HSE06": 1.68, "HISS": 2.19, "TASK": 1.04, "r²SCAN": 0.88}, {"member": "3.4 Å into the amorphous HfO₂ from interface 1, amorphous In₃GaZn₂O₈ under amorphous HfO₂ (at O255, which was bonded to three Hf)", "note": "In HSE06 these two charges are never the lowest together. In HSE06's charge +2 every held start rebonded, so that the defect left the site at which it was made, or spread into the glass. A level to a charge that stayed includes that rearrangement, which needn't be undone when the carrier returns. In a cell of twice the area, charge +1 relaxed to other bonds, which is part of its change there. In HSE06's charge +2 the atoms that have moved or rebonded reach nearly or right across the cell, so that form may need its own periodic images. ", "HSE06": 3.2, "HISS": 3.74, "TASK": 2.73}, {"member": "4.4 Å into the amorphous HfO₂ from interface 1, amorphous In₃GaZn₂O₈ under amorphous HfO₂ (at O187, which was bonded to three Hf)", "note": "In HSE06 these two charges are never the lowest together. In HSE06's charge +2 every held start rebonded, so that the defect left the site at which it was made, or spread into the glass. A level to a charge that stayed includes that rearrangement, which needn't be undone when the carrier returns. A cell of twice the area moves HSE06's energy of charge +2 by +0.29 eV, so the values aren't converged to better than that.", "HSE06": 3.08, "HISS": 3.64, "TASK": 2.49}], "agreement": {"margin": 0.05, "HISS against HSE06": {"on_each_member's_sign": {"agree": 7, "disagree": 0}, "on_each_pair's_order": {"agree": 21, "disagree": 0}, "mean_difference": 0.534, "mean_absolute_difference_as_percent_of_the_mean_size": 25.6, "mean_absolute_difference_in_changes_between_members_as_percent_of_their_mean_size": 2.7}, "TASK against HSE06": {"on_each_member's_sign": {"agree": 7, "disagree": 0}, "on_each_pair's_order": {"agree": 20, "disagree": 0, "too_close_to_tell": 1}, "mean_difference": -0.72, "mean_absolute_difference_as_percent_of_the_mean_size": 34.5, "mean_absolute_difference_in_changes_between_members_as_percent_of_their_mean_size": 21.3}, "r²SCAN against HSE06": {"on_each_member's_sign": {"agree": 5, "disagree": 0}, "on_each_pair's_order": {"agree": 10, "disagree": 0}, "mean_difference": -0.832, "mean_absolute_difference_as_percent_of_the_mean_size": 50.0, "mean_absolute_difference_in_changes_between_members_as_percent_of_their_mean_size": 4.5}}}, {"quantity": "the formation energy of charge +2, in eV, with atoms exchanged with their elements and the Fermi level at the valence edge of amorphous In₃GaZn₂O₈", "methods_and_checks": ["Plane-wave PAW DFT, with waves that fade out about a cutoff of 510 eV and end at 561, the one k-point (¼, ¼, ¼) and 0.01 eV of Gaussian smearing. The meta-GGA r²SCAN and the screened hybrid HSE06 each relaxed all the atoms, at a fixed lattice. Each cell is a periodic stack of 200 to 350 atoms or so, and a charge's images are corrected for in a model of layered dielectrics. Each charge has the lowest form that a search found near that site with the charge kept at the defect. Where a level lies outside the stack's gap, one of its charges is only metastable, and may lie several eV over a form that gives its carrier to the bands. A layer's band edges are calculated apart, in the same functional on a k-mesh, and lined up by the potential at its inner atoms. They are the bulk material's, and lack a thin layer's confinement, though a monolayer's are those of the lone sheet. A crystal's have r²SCAN's shift from spin–orbit coupling, which nothing else has, and a glass's lie in the tails of its bands. Against 10 measured levels of dangling bonds at Si and SiC under SiO₂, HSE06 was 0.58 eV off on average (28% of the gap). That failed our check, as it did no better between like cases than predicting no change. On Si its +1/0 levels were on average 0.31 eV too low (28%), and its 0/−1 levels 0.13 eV too high (12%). On SiC those of a C adatom over a second-layer C, which may not be the measured centre, were 2.01 eV too high (62%). Against 46 measured levels of main-group defects in bulk crystals, placed in the middle of such stacks' channels, HSE06 gave a value for 43, and was 0.13 eV off on average (7% of the gap). That missed our marks, but beat predicting no change between like cases. Against 24 measured levels of transition metals placed likewise, HSE06 was 0.18 eV off on average (13% of the gap). That passed our check. Against 9 measured levels in insulators, which are less surely assigned, HSE06 gave a value for 7, and was 0.54 eV off on average (8% of the insulator's calculated gap), mostly too low. That missed our marks, but beat predicting no change between like cases. Against 36 measured valence offsets at insulators, HSE06 was 0.73 eV off on average (36% of their size), mostly too low. That missed our marks, but beat predicting no change between like cases. HSE06's isotropic hyperfine couplings were a median of 22% from 9 measured ones. That missed our marks, but beat predicting no change between like cases. No vacancy was annealed. An ionic glass can close up around an ionised one, so charge +2 may reach lower forms, which would raise its levels. In two bulk cells of amorphous IGZO, anneals gained 0.5 to 0.9 eV, though much of that may have been the glass's own ageing."], "members": [{"member": "6.4 Å into the amorphous In₃GaZn₂O₈ from interface 1, amorphous In₃GaZn₂O₈ under amorphous HfO₂ (at O65, which was bonded to two In, one Ga and one Zn)", "note": "In a cell of twice the area, charge +1 relaxed to other bonds, which is part of its change there.", "HSE06": -2.23, "HISS": -3.2, "r²SCAN": -0.06}, {"member": "5.0 Å into the amorphous In₃GaZn₂O₈ from interface 1, amorphous In₃GaZn₂O₈ under amorphous HfO₂ (at O112, which was bonded to three Ga and one Zn)", "note": "In HSE06's charge +2 every held start rebonded, so that the defect left the site at which it was made, or spread into the glass. A level to a charge that stayed includes that rearrangement, which needn't be undone when the carrier returns.", "HSE06": -2.37, "HISS": -3.21, "r²SCAN": -0.31}, {"member": "4.0 Å into the amorphous In₃GaZn₂O₈ from interface 1, amorphous In₃GaZn₂O₈ under amorphous HfO₂ (at O249, which was bonded to three In and one Zn)", "note": "In HSE06's charge +2 and 0 every held start rebonded, so that the defect left the site at which it was made, or spread into the glass. In charge +2 the atoms ended in different forms in HSE06 and r²SCAN, so part of their difference is one of structure. A cell of twice the area moves HSE06's energy of charge 0 by +0.16 eV, so the values aren't converged to better than that.", "HSE06": -2.25, "HISS": -3.07}, {"member": "2.5 Å into the amorphous In₃GaZn₂O₈ from interface 1, amorphous In₃GaZn₂O₈ under amorphous HfO₂ (at O114, which was bonded to three In and one Zn)", "HSE06": -1.21, "HISS": -1.93, "r²SCAN": 0.85}, {"member": "1.7 Å into the amorphous In₃GaZn₂O₈ from interface 1, amorphous In₃GaZn₂O₈ under amorphous HfO₂ (at O191, which was bonded to two In, one Ga and one Zn)", "note": "In r²SCAN charge +2 lies 0.40 eV lower, by its relaxation alone, once the defect has moved to a site nearby, which isn't counted here.", "HSE06": 0.33, "HISS": -0.32, "r²SCAN": 2.29}, {"member": "0.5 Å into the amorphous In₃GaZn₂O₈ from interface 1, amorphous In₃GaZn₂O₈ under amorphous HfO₂ (at O257, which was bonded to one Ga, one Hf and one Zn)", "r²SCAN": 2.05}, {"member": "0.4 Å into the amorphous HfO₂ from interface 1, amorphous In₃GaZn₂O₈ under amorphous HfO₂ (at O182, which was bonded to two Hf, one In and one Zn)", "note": "In HSE06 these atoms have left their sites in the clean stack, by up to 1.6 Å: in charge +2, Hf143. The energies and levels of such a charge include that rearrangement. A cell of twice the area moves HSE06's energy of charge +2 by +0.40 eV, so the values aren't converged to better than that.", "HSE06": -0.32, "HISS": -0.99, "r²SCAN": 1.7}, {"member": "1.1 Å into the amorphous HfO₂ from interface 1, amorphous In₃GaZn₂O₈ under amorphous HfO₂ (at O109, which was bonded to two Hf and one Zn)", "HISS": -2.06, "r²SCAN": 0.9}, {"member": "3.4 Å into the amorphous HfO₂ from interface 1, amorphous In₃GaZn₂O₈ under amorphous HfO₂ (at O255, which was bonded to three Hf)", "note": "In HSE06's charge +2 every held start rebonded, so that the defect left the site at which it was made, or spread into the glass. A level to a charge that stayed includes that rearrangement, which needn't be undone when the carrier returns. In a cell of twice the area, charge +1 relaxed to other bonds, which is part of its change there. In HSE06's charge +2 the atoms that have moved or rebonded reach nearly or right across the cell, so that form may need its own periodic images. ", "HSE06": -0.99, "HISS": -1.76, "r²SCAN": 0.89}, {"member": "4.4 Å into the amorphous HfO₂ from interface 1, amorphous In₃GaZn₂O₈ under amorphous HfO₂ (at O187, which was bonded to three Hf)", "note": "In HSE06's charge +2 every held start rebonded, so that the defect left the site at which it was made, or spread into the glass. A level to a charge that stayed includes that rearrangement, which needn't be undone when the carrier returns. A cell of twice the area moves HSE06's energy of charge +2 by +0.29 eV, so the values aren't converged to better than that.", "HSE06": -1.95, "HISS": -2.8}, {"member": "5.5 Å into the amorphous HfO₂ from interface 1, amorphous In₃GaZn₂O₈ under amorphous HfO₂ (at O140, which was bonded to four Hf)", "note": "In r²SCAN charge +2 lies 0.86 eV lower, by its relaxation alone, once the defect has moved to a site nearby, which isn't counted here.", "HISS": -1.2, "r²SCAN": 1.57}]}, {"quantity": "the formation energy of charge +1, in eV, with atoms exchanged with their elements and the Fermi level at the valence edge of amorphous In₃GaZn₂O₈", "methods_and_checks": ["Plane-wave PAW DFT, with waves that fade out about a cutoff of 510 eV and end at 561, the one k-point (¼, ¼, ¼) and 0.01 eV of Gaussian smearing. The meta-GGA r²SCAN and the screened hybrid HSE06 each relaxed all the atoms, at a fixed lattice. Each cell is a periodic stack of 200 to 350 atoms or so, and a charge's images are corrected for in a model of layered dielectrics. Each charge has the lowest form that a search found near that site with the charge kept at the defect. Where a level lies outside the stack's gap, one of its charges is only metastable, and may lie several eV over a form that gives its carrier to the bands. A layer's band edges are calculated apart, in the same functional on a k-mesh, and lined up by the potential at its inner atoms. They are the bulk material's, and lack a thin layer's confinement, though a monolayer's are those of the lone sheet. A crystal's have r²SCAN's shift from spin–orbit coupling, which nothing else has, and a glass's lie in the tails of its bands. Against 10 measured levels of dangling bonds at Si and SiC under SiO₂, HSE06 was 0.58 eV off on average (28% of the gap). That failed our check, as it did no better between like cases than predicting no change. On Si its +1/0 levels were on average 0.31 eV too low (28%), and its 0/−1 levels 0.13 eV too high (12%). On SiC those of a C adatom over a second-layer C, which may not be the measured centre, were 2.01 eV too high (62%). Against 46 measured levels of main-group defects in bulk crystals, placed in the middle of such stacks' channels, HSE06 gave a value for 43, and was 0.13 eV off on average (7% of the gap). That missed our marks, but beat predicting no change between like cases. Against 24 measured levels of transition metals placed likewise, HSE06 was 0.18 eV off on average (13% of the gap). That passed our check. Against 9 measured levels in insulators, which are less surely assigned, HSE06 gave a value for 7, and was 0.54 eV off on average (8% of the insulator's calculated gap), mostly too low. That missed our marks, but beat predicting no change between like cases. Against 36 measured valence offsets at insulators, HSE06 was 0.73 eV off on average (36% of their size), mostly too low. That missed our marks, but beat predicting no change between like cases. HSE06's isotropic hyperfine couplings were a median of 22% from 9 measured ones. That missed our marks, but beat predicting no change between like cases. No vacancy was annealed. An ionic glass can close up around an ionised one, so charge +2 may reach lower forms, which would raise its levels. In two bulk cells of amorphous IGZO, anneals gained 0.5 to 0.9 eV, though much of that may have been the glass's own ageing."], "members": [{"member": "6.4 Å into the amorphous In₃GaZn₂O₈ from interface 1, amorphous In₃GaZn₂O₈ under amorphous HfO₂ (at O65, which was bonded to two In, one Ga and one Zn)", "note": "In a cell of twice the area, charge +1 relaxed to other bonds, which is part of its change there.", "HSE06": 1.51, "HISS": 1.41, "r²SCAN": 2.57}, {"member": "2.5 Å into the amorphous In₃GaZn₂O₈ from interface 1, amorphous In₃GaZn₂O₈ under amorphous HfO₂ (at O114, which was bonded to three In and one Zn)", "HSE06": 1.21, "HISS": 1.04, "r²SCAN": 2.38}, {"member": "1.7 Å into the amorphous In₃GaZn₂O₈ from interface 1, amorphous In₃GaZn₂O₈ under amorphous HfO₂ (at O191, which was bonded to two In, one Ga and one Zn)", "note": "In r²SCAN charge +2 lies 0.40 eV lower, by its relaxation alone, once the defect has moved to a site nearby, which isn't counted here.", "HSE06": 2.57, "HISS": 2.48, "r²SCAN": 3.56}, {"member": "0.5 Å into the amorphous In₃GaZn₂O₈ from interface 1, amorphous In₃GaZn₂O₈ under amorphous HfO₂ (at O257, which was bonded to one Ga, one Hf and one Zn)", "HSE06": 2.52, "HISS": 2.42, "r²SCAN": 3.48}, {"member": "0.4 Å into the amorphous HfO₂ from interface 1, amorphous In₃GaZn₂O₈ under amorphous HfO₂ (at O182, which was bonded to two Hf, one In and one Zn)", "note": "In HSE06 these atoms have left their sites in the clean stack, by up to 1.6 Å: in charge +2, Hf143. The energies and levels of such a charge include that rearrangement. A cell of twice the area moves HSE06's energy of charge +2 by +0.40 eV, so the values aren't converged to better than that.", "HSE06": 2.19, "HISS": 2.08, "r²SCAN": 3.24}, {"member": "3.4 Å into the amorphous HfO₂ from interface 1, amorphous In₃GaZn₂O₈ under amorphous HfO₂ (at O255, which was bonded to three Hf)", "note": "In HSE06's charge +2 every held start rebonded, so that the defect left the site at which it was made, or spread into the glass. A level to a charge that stayed includes that rearrangement, which needn't be undone when the carrier returns. In a cell of twice the area, charge +1 relaxed to other bonds, which is part of its change there. In HSE06's charge +2 the atoms that have moved or rebonded reach nearly or right across the cell, so that form may need its own periodic images. ", "HSE06": 2.82, "HISS": 2.71}, {"member": "4.4 Å into the amorphous HfO₂ from interface 1, amorphous In₃GaZn₂O₈ under amorphous HfO₂ (at O187, which was bonded to three Hf)", "note": "In HSE06's charge +2 every held start rebonded, so that the defect left the site at which it was made, or spread into the glass. A level to a charge that stayed includes that rearrangement, which needn't be undone when the carrier returns. A cell of twice the area moves HSE06's energy of charge +2 by +0.29 eV, so the values aren't converged to better than that.", "HSE06": 3.39, "HISS": 3.21}], "agreement": {"margin": 0.05, "all methods": {"on_each_member's_sign": {"agree": 7, "disagree": 0}, "on_each_pair's_order": {"agree": 20, "disagree": 0, "too_close_to_tell": 1}}, "HISS against HSE06": {"on_each_member's_sign": {"agree": 7, "disagree": 0}, "on_each_pair's_order": {"agree": 20, "disagree": 0, "too_close_to_tell": 1}, "mean_difference": -0.123, "mean_absolute_difference_as_percent_of_the_mean_size": 5.3, "mean_absolute_difference_in_changes_between_members_as_percent_of_their_mean_size": 4.4}, "r²SCAN against HSE06": {"on_each_member's_sign": {"agree": 5, "disagree": 0}, "on_each_pair's_order": {"agree": 9, "disagree": 0, "too_close_to_tell": 1}, "mean_difference": 1.05, "mean_absolute_difference_as_percent_of_the_mean_size": 52.3, "mean_absolute_difference_in_changes_between_members_as_percent_of_their_mean_size": 13.1}}}, {"quantity": "the formation energy of charge 0, in eV, with atoms exchanged with their elements", "methods_and_checks": ["Plane-wave PAW DFT, with waves that fade out about a cutoff of 510 eV and end at 561, the one k-point (¼, ¼, ¼) and 0.01 eV of Gaussian smearing. The meta-GGA r²SCAN and the screened hybrid HSE06 each relaxed all the atoms, at a fixed lattice. Each cell is a periodic stack of 200 to 350 atoms or so, and a charge's images are corrected for in a model of layered dielectrics. Each charge has the lowest form that a search found near that site with the charge kept at the defect. Where a level lies outside the stack's gap, one of its charges is only metastable, and may lie several eV over a form that gives its carrier to the bands. A layer's band edges are calculated apart, in the same functional on a k-mesh, and lined up by the potential at its inner atoms. They are the bulk material's, and lack a thin layer's confinement, though a monolayer's are those of the lone sheet. A crystal's have r²SCAN's shift from spin–orbit coupling, which nothing else has, and a glass's lie in the tails of its bands. Against 10 measured levels of dangling bonds at Si and SiC under SiO₂, HSE06 was 0.58 eV off on average (28% of the gap). That failed our check, as it did no better between like cases than predicting no change. On Si its +1/0 levels were on average 0.31 eV too low (28%), and its 0/−1 levels 0.13 eV too high (12%). On SiC those of a C adatom over a second-layer C, which may not be the measured centre, were 2.01 eV too high (62%). Against 46 measured levels of main-group defects in bulk crystals, placed in the middle of such stacks' channels, HSE06 gave a value for 43, and was 0.13 eV off on average (7% of the gap). That missed our marks, but beat predicting no change between like cases. Against 24 measured levels of transition metals placed likewise, HSE06 was 0.18 eV off on average (13% of the gap). That passed our check. Against 9 measured levels in insulators, which are less surely assigned, HSE06 gave a value for 7, and was 0.54 eV off on average (8% of the insulator's calculated gap), mostly too low. That missed our marks, but beat predicting no change between like cases. Against 36 measured valence offsets at insulators, HSE06 was 0.73 eV off on average (36% of their size), mostly too low. That missed our marks, but beat predicting no change between like cases. HSE06's isotropic hyperfine couplings were a median of 22% from 9 measured ones. That missed our marks, but beat predicting no change between like cases. No vacancy was annealed. An ionic glass can close up around an ionised one, so charge +2 may reach lower forms, which would raise its levels. In two bulk cells of amorphous IGZO, anneals gained 0.5 to 0.9 eV, though much of that may have been the glass's own ageing."], "members": [{"member": "6.4 Å into the amorphous In₃GaZn₂O₈ from interface 1, amorphous In₃GaZn₂O₈ under amorphous HfO₂ (at O65, which was bonded to two In, one Ga and one Zn)", "note": "In a cell of twice the area, charge +1 relaxed to other bonds, which is part of its change there.", "HSE06": 3.45, "HISS": 3.85, "r²SCAN": 3.64}, {"member": "5.0 Å into the amorphous In₃GaZn₂O₈ from interface 1, amorphous In₃GaZn₂O₈ under amorphous HfO₂ (at O112, which was bonded to three Ga and one Zn)", "note": "In HSE06's charge +2 every held start rebonded, so that the defect left the site at which it was made, or spread into the glass. A level to a charge that stayed includes that rearrangement, which needn't be undone when the carrier returns.", "HSE06": 3.79, "HISS": 4.32, "r²SCAN": 3.96}, {"member": "4.0 Å into the amorphous In₃GaZn₂O₈ from interface 1, amorphous In₃GaZn₂O₈ under amorphous HfO₂ (at O249, which was bonded to three In and one Zn)", "note": "In HSE06's charge +2 and 0 every held start rebonded, so that the defect left the site at which it was made, or spread into the glass. In charge +2 the atoms ended in different forms in HSE06 and r²SCAN, so part of their difference is one of structure. A cell of twice the area moves HSE06's energy of charge 0 by +0.16 eV, so the values aren't converged to better than that.", "HSE06": 2.76, "HISS": 3.19, "r²SCAN": 2.99}, {"member": "2.5 Å into the amorphous In₃GaZn₂O₈ from interface 1, amorphous In₃GaZn₂O₈ under amorphous HfO₂ (at O114, which was bonded to three In and one Zn)", "HSE06": 3.34, "HISS": 3.72, "r²SCAN": 3.67}, {"member": "1.7 Å into the amorphous In₃GaZn₂O₈ from interface 1, amorphous In₃GaZn₂O₈ under amorphous HfO₂ (at O191, which was bonded to two In, one Ga and one Zn)", "note": "In r²SCAN charge +2 lies 0.40 eV lower, by its relaxation alone, once the defect has moved to a site nearby, which isn't counted here.", "HSE06": 4.0, "HISS": 4.45, "r²SCAN": 4.15}, {"member": "0.5 Å into the amorphous In₃GaZn₂O₈ from interface 1, amorphous In₃GaZn₂O₈ under amorphous HfO₂ (at O257, which was bonded to one Ga, one Hf and one Zn)", "HSE06": 3.67, "HISS": 4.09, "r²SCAN": 3.79}, {"member": "0.4 Å into the amorphous HfO₂ from interface 1, amorphous In₃GaZn₂O₈ under amorphous HfO₂ (at O182, which was bonded to two Hf, one In and one Zn)", "note": "In HSE06 these atoms have left their sites in the clean stack, by up to 1.6 Å: in charge +2, Hf143. The energies and levels of such a charge include that rearrangement. A cell of twice the area moves HSE06's energy of charge +2 by +0.40 eV, so the values aren't converged to better than that.", "HSE06": 3.86, "HISS": 4.26, "r²SCAN": 4.13}, {"member": "1.1 Å into the amorphous HfO₂ from interface 1, amorphous In₃GaZn₂O₈ under amorphous HfO₂ (at O109, which was bonded to two Hf and one Zn)", "HSE06": 4.79, "HISS": 5.23, "r²SCAN": 4.93}, {"member": "3.4 Å into the amorphous HfO₂ from interface 1, amorphous In₃GaZn₂O₈ under amorphous HfO₂ (at O255, which was bonded to three Hf)", "note": "In HSE06's charge +2 every held start rebonded, so that the defect left the site at which it was made, or spread into the glass. A level to a charge that stayed includes that rearrangement, which needn't be undone when the carrier returns. In a cell of twice the area, charge +1 relaxed to other bonds, which is part of its change there. In HSE06's charge +2 the atoms that have moved or rebonded reach nearly or right across the cell, so that form may need its own periodic images. ", "HSE06": 6.02, "HISS": 6.44}, {"member": "4.4 Å into the amorphous HfO₂ from interface 1, amorphous In₃GaZn₂O₈ under amorphous HfO₂ (at O187, which was bonded to three Hf)", "note": "In HSE06's charge +2 every held start rebonded, so that the defect left the site at which it was made, or spread into the glass. A level to a charge that stayed includes that rearrangement, which needn't be undone when the carrier returns. A cell of twice the area moves HSE06's energy of charge +2 by +0.29 eV, so the values aren't converged to better than that.", "HSE06": 6.48, "HISS": 6.85}], "agreement": {"margin": 0.05, "all methods": {"on_each_member's_sign": {"agree": 10, "disagree": 0}, "on_each_pair's_order": {"agree": 42, "disagree": 1, "too_close_to_tell": 2}}, "HISS against HSE06": {"on_each_member's_sign": {"agree": 10, "disagree": 0}, "on_each_pair's_order": {"agree": 44, "disagree": 1}, "mean_difference": 0.424, "mean_absolute_difference_as_percent_of_the_mean_size": 10.1, "mean_absolute_difference_in_changes_between_members_as_percent_of_their_mean_size": 3.7}, "r²SCAN against HSE06": {"on_each_member's_sign": {"agree": 8, "disagree": 0}, "on_each_pair's_order": {"agree": 26, "disagree": 0, "too_close_to_tell": 2}, "mean_difference": 0.2, "mean_absolute_difference_as_percent_of_the_mean_size": 5.4, "mean_absolute_difference_in_changes_between_members_as_percent_of_their_mean_size": 12.6}}}]}